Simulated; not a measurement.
{"formula": "Rb2(HF)(BF4)F", "space_group": "Cm", "property": "orbital make-up of the electronic states", "method": {"name": "r²SCAN, with Löwdin's projections of the states", "program": "our DFT code", "known_error": "In our tests on 61 crystals, our DFT code and VASP agreed within 0.05 eV on a centre and 1 point on a share nine times in ten, but another choice of orbitals often changes a share by 10 to 60% of itself, and typically moves a centre by 0.1 eV, or by 0.3 for an early metal's d and 0.7 for a metal's p."}, "notes": ["Our DFT code projects the states on free atoms' orbitals, made orthogonal by Löwdin's method, and our own script averages over energy, so counts and shares are approximate.", "A shell's centre is the mean energy of the middle 80% of its filled states, over all its element's atoms, and its marks are the means around their 10% and 90% points. Its count includes its share of the bonds, so a formally empty shell has one too.", "What a shell has below the lowest energy that is counted, as in the 2s bands of N, O and F, is left out, so its count can be short.", "Energies are from the valence-band top, and states are counted down to −12 eV, or −17 for Rb 4p. A shell may have gaps between its marks, so its centre is a mean and needn't be a level. Weight in a distant band can pull a mark far out, and the centre too.", "The shares of the highest filled and the lowest empty state are means over any states that are degenerate with them. Those within 0.3 eV can differ, since a flatter band nearby can outweigh that state.", "These states are calculated without spin–orbit coupling, which would split Rb 4p.", "The remaining notes are on the crystal's structure and ground state.", "The gap of a halide in r²SCAN is typically 25 to 35% too narrow, by our tests."], "caution": "Some of these results are doubtful; see the notes after them.", "structure": {"cell": {"a": 8.051, "b": 8.014, "c": 5.778, "beta": 124.82}, "sites": [["Rb", "4b", 0, 0.2377, 0], ["B", "2a", 0.4672, 0, 0.4717], ["H", "2a", 0.8924, 0, 0.4081], ["F", "2a", 0.3411, 0, 0.1723], ["F", "2a", 0.3412, 0, 0.567], ["F", "2a", 0.7998, 0, 0.1494], ["F", "2a", 0.9678, 0, 0.6304], ["F", "4b", 0.0847, 0.3558, 0.5615]], "relaxed_in": "r²SCAN", "starting_structure": "a calculated one from the Alexandria database"}, "values": {"filled_shells": {"Rb 4p": {"electrons_per_atom": 6.0, "centre_eV": -7.0, "lower_mark_eV": -7.3, "upper_mark_eV": -6.5}, "B 2p": {"electrons_per_atom": 0.8, "centre_eV": -5.05, "lower_mark_eV": -5.5, "upper_mark_eV": -4.6}, "H 1s": {"electrons_per_atom": 0.3, "centre_eV": -4.38, "lower_mark_eV": -4.6, "upper_mark_eV": -4.3}, "F 2p": {"electrons_per_atom": 5.6, "centre_eV": -2.18, "lower_mark_eV": -5.4, "upper_mark_eV": -0.1}}, "shares_within_0.3_eV_of_the_valence_band_top_percent": {"F 2p": 98, "the rest": 2}, "shares_within_0.3_eV_of_the_conduction_band_bottom_percent": {"H 1s": 1, "F 2p": 1, "the rest": 97}, "shares_of_the_highest_filled_state_percent": {"F 2p": 98, "the rest": 2}, "shares_of_the_lowest_empty_state_percent": {"H 1s": 1, "the rest": 99}}, "ground_state": {"method": "r²SCAN", "program": "our DFT code", "energy_above_hull_meV_per_atom": 30, "magnetic_order": "none"}, "notes_on_the_results": {"notes": ["The highest energy at which Rb 4p holds most of the states is −6.72 eV, and the next band begins 0.20 eV above that.", "The rest of the states lies in shells that aren't named, such as most elements' outer s, or in no orbital, as between the atoms. At the conduction-band bottom it is so large that the named shells are a poor description. Most metals' empty p shells aren't projected on, so their neighbours' counts and shares take in part of that weight."]}, "run_times": {"this_property": ["Our DFT code, r²SCAN single point with density of states (10 atoms, 150 k-points, 1,452-point k-mesh for the density of states): 46 s on 16 vCPUs (Intel Xeon)."]}}